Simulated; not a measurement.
{"formula": "Au5GaAl", "space_group": "Imma", "property": "orbital make-up of the electronic states", "method": {"name": "r²SCAN, with Löwdin's projections of the states", "program": "our DFT code", "known_error": "In our tests on 61 crystals, our DFT code and VASP agreed within 0.05 eV on a centre and 1 point on a share nine times in ten, but another choice of orbitals often changes a share by 10 to 60% of itself, and typically moves a centre by 0.1 eV, or by 0.3 for an early metal's d and 0.7 for a metal's p."}, "notes": ["Our DFT code projects the states on free atoms' orbitals, made orthogonal by Löwdin's method, and our own script averages over energy, so counts and shares are approximate.", "A shell's centre is the mean energy of the middle 80% of its filled states, over all its element's atoms, and its marks are the means around their 10% and 90% points. Its count includes its share of the bonds, so a formally empty shell has one too.", "Energies are from the Fermi level, and states are counted down to −12 eV, or −17 for Ga 4s, Ga 4p and Al 3p. A shell may have gaps between its marks, so its centre is a mean and needn't be a level. Weight in a distant band can pull a mark far out, and the centre too.", "Densities of states are of both spins, and are converged to about 5%, except beside narrow peaks and in dips. Those at the Fermi level are averaged over about 0.1 eV, so beside a steep edge they take in its tail.", "The rest of the states lies in shells that aren't named, such as most elements' outer s, or in no orbital, as between the atoms. Most metals' empty p shells aren't projected on, so their neighbours' counts and shares take in part of that weight.", "These states are calculated without spin–orbit coupling, which would split Au 5d."], "values": {"filled_shells": {"Au 5d": {"electrons_per_atom": 9.7, "centre_eV": -4.85, "lower_mark_eV": -6.6, "upper_mark_eV": -3.1}, "Ga 4s": {"electrons_per_atom": 1.4, "centre_eV": -6.32, "lower_mark_eV": -9.3, "upper_mark_eV": -1.2}, "Ga 4p": {"electrons_per_atom": 2.2, "centre_eV": -4.03, "lower_mark_eV": -7.7, "upper_mark_eV": -0.5}, "Al 3p": {"electrons_per_atom": 2.4, "centre_eV": -4.76, "lower_mark_eV": -8.3, "upper_mark_eV": -0.7}}, "states_at_the_fermi_level_per_eV_per_atom": 0.33, "mean_states_per_eV_per_atom_in_ranges_from_the_fermi_level": {"−1.5 to 0 eV": 0.3, "−0.3 to 0 eV": 0.32, "0 to 0.3 eV": 0.3, "0 to 1.5 eV": 0.3}, "shares_at_the_fermi_level_percent": {"Au 5d": 22, "Ga 4p": 20, "Al 3p": 16, "Ga 4s": 5, "the rest": 38}, "states_at_the_fermi_level_per_eV_per_atom_of_its_element": {"Au 5d": 0.1, "Ga 4s": 0.11, "Ga 4p": 0.45, "Al 3p": 0.37}}, "structure": {"cell": {"a": 6.133, "b": 7.714, "c": 10.988}, "sites": [["Au", "4e", 0, 0.25, 0.053], ["Au", "16j", 0.2361, 0.0466, 0.6197], ["Ga", "4c", 0.25, 0.25, 0.25], ["Al", "4e", 0, 0.25, 0.7561]], "relaxed_in": "r²SCAN", "starting_structure": "a calculated one from the Alexandria database"}, "ground_state": {"method": "r²SCAN", "program": "our DFT code", "energy_above_hull_meV_per_atom": 66, "magnetic_order": "none"}, "notes_on_the_results": {"notes": ["Within 1.5 eV of the Fermi level the density of states, per eV and atom and averaged over about 0.1 eV, is highest (0.34) at the lower end of that range. Within 1.5 eV of the Fermi level it is lowest (0.27) at −0.70 eV."]}, "run_times": {"this_property": ["Our DFT code, r²SCAN single point with density of states (14 atoms, 8×8×8 k-mesh, 14×14×14 k-mesh for the density of states): 2.3 min on 16 vCPUs (Intel Xeon)."]}}